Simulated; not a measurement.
{"formula": "PaRuAsH", "space_group": "P4/nmm", "property": "orbital make-up of the electronic states", "method": {"name": "r²SCAN, with Löwdin's projections of the states", "program": "our DFT code", "known_error": "In our tests on 61 crystals, our DFT code and VASP agreed within 0.05 eV on a centre and 1 point on a share nine times in ten, but another choice of orbitals often changes a share by 10 to 60% of itself, and typically moves a centre by 0.1 eV, or by 0.3 for an early metal's d and 0.7 for a metal's p."}, "notes": ["Our DFT code projects the states on free atoms' orbitals, made orthogonal by Löwdin's method, and our own script averages over energy, so counts and shares are approximate.", "A shell's centre is the mean energy of the middle 80% of its filled states, over all its element's atoms, and its marks are the means around their 10% and 90% points. Its count includes its share of the bonds, so a formally empty shell has one too.", "Energies are from the Fermi level, and states are counted down to −12 eV, or −17 for Pa 6d, As 4s and As 4p. A shell may have gaps between its marks, so its centre is a mean and needn't be a level. Weight in a distant band can pull a mark far out, and the centre too.", "In reality the 5f states of Pa are much changed by spin–orbit coupling and by correlation, which are left out, so their figures are only a rough guide.", "Densities of states are of both spins, and are converged to about 5%, except beside narrow peaks and in dips. Those at the Fermi level are averaged over about 0.1 eV, so beside a steep edge they take in its tail.", "The rest of the states lies in shells that aren't named, such as most elements' outer s, or in no orbital, as between the atoms. Most metals' empty p shells aren't projected on, so their neighbours' counts and shares take in part of that weight.", "The d shell of Pa is wide enough to take in part of the neighbours' states, so its weight in the filled states and at the Fermi level can be too high.", "The remaining notes are on the crystal's structure and ground state.", "Few compounds of Pa have been made, so a missing competing phase is likelier than usual.", "DFT can miss strong correlation in the 5f bands of protactinium, so the real states at the Fermi level may be quite different."], "values": {"filled_shells": {"Pa 6d": {"electrons_per_atom": 3.0, "centre_eV": -3.82, "lower_mark_eV": null, "upper_mark_eV": -0.6}, "Pa 5f": {"electrons_per_atom": 1.7, "centre_eV": -1.53, "lower_mark_eV": -4.4, "upper_mark_eV": -0.2}, "Ru 4d": {"electrons_per_atom": 7.2, "centre_eV": -2.8, "lower_mark_eV": -5.3, "upper_mark_eV": -1.0}, "As 4s": {"electrons_per_atom": 1.4, "centre_eV": -12.23, "lower_mark_eV": -12.6, "upper_mark_eV": -8.6}, "As 4p": {"electrons_per_atom": 3.2, "centre_eV": -4.52, "lower_mark_eV": -6.4, "upper_mark_eV": -1.7}, "H 1s": {"electrons_per_atom": 1.0, "centre_eV": -5.19, "lower_mark_eV": -7.0, "upper_mark_eV": -2.6}}, "states_at_the_fermi_level_per_eV_per_atom": 0.63, "mean_states_per_eV_per_atom_in_ranges_from_the_fermi_level": {"−1.5 to 0 eV": 0.6, "−0.3 to 0 eV": 0.5, "0 to 0.3 eV": 0.73, "0 to 1.5 eV": 2.0}, "shares_at_the_fermi_level_percent": {"Pa 5f": 56, "Ru 4d": 19, "Pa 6d": 17, "As 4p": 5, "the rest": 3}, "states_at_the_fermi_level_per_eV_per_atom_of_its_element": {"Pa 6d": 0.43, "Pa 5f": 1.39, "Ru 4d": 0.47, "As 4s": 0.012, "As 4p": 0.13, "H 1s": 0.007}}, "structure": {"origin_choice": 2, "cell": {"a": 4.119, "c": 6.863}, "sites": [["Pa", "2c", 0.25, 0.25, 0.3258], ["Ru", "2a", 0.75, 0.25, 0], ["As", "2c", 0.25, 0.25, 0.7896], ["H", "2b", 0.75, 0.25, 0.5]], "relaxed_in": "r²SCAN", "starting_structure": "a calculated one from the Alexandria database"}, "ground_state": {"method": "r²SCAN", "program": "our DFT code", "energy_above_hull_meV_per_atom": 0, "magnetic_order": "none"}, "notes_on_the_results": {"notes": ["Part of Pa 6d lies far down, among the s bands, which pull its lower mark down to −8.7 eV, so that isn't given as a value.", "Within 1.5 eV of the Fermi level the density of states, per eV and atom and averaged over about 0.1 eV, is highest (3.85) at +1.10 eV. It stays above half of that from +0.68 to +1.43 eV. Within 1.5 eV of the Fermi level it is lowest (0.39) at −0.45 eV."]}, "run_times": {"this_property": ["Our DFT code, r²SCAN single point with density of states (8 atoms, 405 k-points, 2,560-point k-mesh for the density of states): 14 s on 16 vCPUs (Intel Xeon)."]}}